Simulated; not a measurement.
{"formula": "SrSnS2", "space_group": "P2_1/c", "property": "surface energy and band edges", "of": {"face": "(0 1 0)", "termination": "SrSnS, with S at 0.35 Å beneath it as cut"}, "method": {"name": "r²SCAN+rVV10 on a slab, with HSE06 for the band edges that are marked so", "program": "dft", "known_error": "In our tests on ten faces, ionisation energies were on average 0.4 eV off in HSE06 and 0.8 in r²SCAN, and up to 1.1 and 1.7 too low (MgO), and seven faces' affinities 0.3 and 0.4 eV off on average, and up to 0.9 and 1.2; the surface energy is untested."}, "notes": ["The cut breaks 5.6 Sr–S (3.01 Å) bonds per nm², for the two new faces together.", "The slab is bare and stoichiometric. A learned potential (PET-OMat) chose its cut and starting positions, from which r²SCAN+rVV10 relaxed it, with its middle held. A reconstruction may have been missed.", "The values leave out spin–orbit coupling.", "The remaining notes are on the crystal's structure and ground state.", "The gap in r²SCAN+rVV10 is typically 20 to 30% too narrow, by our tests."], "caution": "Some of these results are doubtful; see the notes after them.", "values": {"surface_energy_J_per_m2": 0.43, "ionisation_energy_eV": 3.89, "electron_affinity_eV": 2.35, "ionisation_energy_hse06_eV": 4.01, "electron_affinity_hse06_eV": 2.16, "gap_at_face_eV": 1.54, "tensile_surface_stress_averaged_over_directions_N_per_m": 0.4, "outer_atoms_move_out_from_slab_middle_A": {"Sn": -0.03, "Sr": -0.06, "S": -0.01}}, "structure": {"cell": {"a": 5.94, "b": 11.751, "c": 5.986, "beta": 95.4}, "sites": [["Sr", "4e", 0.0451, 0.1226, 0.2617], ["Sn", "4e", 0.4688, 0.6265, 0.7041], ["S", "4e", 0.097, 0.1236, 0.7663], ["S", "4e", 0.4479, 0.6543, 0.1357]], "relaxed_in": "r²SCAN+rVV10", "starting_structure": "a calculated one from the Open Quantum Materials Database", "slab": {"atoms": 32, "thickness_A": 23.5, "surface_cell": {"a": 5.94, "b": 5.99, "gamma": 95.4}}}, "ground_state": {"method": "r²SCAN+rVV10", "program": "dft", "energy_above_hull_meV_per_atom": 0, "magnetic_order": "none"}, "notes_on_the_results": {"notes": ["The final run, on a finer mesh than the relaxation's, leaves forces of up to 0.13 eV/Å, so the moves are rough."]}, "run_times": {"this_property": ["The learned potential PET-OMat, first guess at the structure, which DFT may not use (16 atoms): 9 s on 4 vCPUs (AMD EPYC).", "The learned potential PET-OMat, screening and relaxations of candidate slabs, 3 runs (at most 128 atoms): from 67 s (1 face) to 5.0 min (13 faces) on 16 vCPUs (AMD EPYC), summing to 7.3 min.", "r²SCAN+rVV10 relaxation in a fixed cell, 6 runs (cell with vacuum): from 12 s (16 atoms, 9 k-points, 6 steps) to 45 s (48 atoms, 6 k-points, 7 steps) on 16 vCPUs (AMD EPYC), summing to 2.9 min.", "r²SCAN+rVV10 single point, 8 runs (cell with vacuum): from 9 s (16 atoms, 16 k-points) to 28 s (48 atoms, 8 k-points) on 16 vCPUs (AMD EPYC), summing to 2.6 min.", "r²SCAN+rVV10 single point, 4 runs (16 atoms): from 15 s (9 k-points, cell with vacuum) to 21 s (40 k-points) on 4 vCPUs (AMD EPYC), summing to 74 s.", "r²SCAN+rVV10 single point with band energies, 3 runs (cell with vacuum): from 49 s (32 atoms, 16 k-points, bands at 38 k-points) to 71 s (48 atoms, 8 k-points, bands at 18 k-points) on 16 vCPUs (AMD EPYC), summing to 3.0 min.", "r²SCAN+rVV10 single point with band energies, 2 runs (16 atoms, bands at 1 k-point): 12 s (18 k-points) and 16 s (24 k-points) on 4 vCPUs (AMD EPYC).", "HSE06 single point with band energies (16 atoms, 24 k-points, bands at 3 k-points): 21 s on 16 vCPUs (AMD EPYC).", "HSE06 single point, 3 runs (cell with vacuum): from 19 s (16 atoms, 9 k-points) to 2.0 min (32 atoms, 6 k-points) on 16 vCPUs (AMD EPYC), summing to 3.8 min.", "Together these used 5.5 vCPU-hours.", "These runs were for 3 cuts of its faces together."]}}